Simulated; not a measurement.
{"formula": "TaV2", "space_group": "Fd-3m", "property": "the elastic constants, and the bulk, shear and Young's moduli", "method": {"name": "small strains, starting from the crystal as relaxed in revPBE+D3", "program": "our DFT code", "run_in": "revPBE+D3", "as_run": ["Our DFT code strained the relaxed crystal, in revPBE+D3."], "in_general": "The cell is strained slightly along each independent direction, its atoms are relaxed, and the elastic constants are read from the stresses, in the ground state's own method and magnetic order. The moduli are Hill's means for a dense polycrystal at 0 K. They say how a perfect crystal gives at first, and nothing of when it yields or breaks. Our DFT code, VASP or ABINIT gives the forces and stresses, and our own scripts fit the constants to them. Outside our DFT code they also relax the atoms, and they correct VASP's stress for its cutoff."}, "notes": ["Our DFT code strained the relaxed crystal, in revPBE+D3."], "structure": {"origin_choice": 2, "cell": {"a": 7.004}, "sites": [["Ta", "8a", 0.125, 0.125, 0.125], ["V", "16d", 0.5, 0.5, 0.5]], "relaxed_in": "revPBE+D3", "starting_structure": "a measured one from the Crystallography Open Database"}, "values": {"bulk_modulus_in_GPa": 218, "shear_modulus_in_GPa": 44, "Young's_modulus_in_GPa": 124}, "notes_on_the_results": {"notes": ["Elastic constants in GPa (atoms relaxed under strains of about 2%): C₁₁ = 289, C₁₂ = 182, C₄₄ = 38.8.", "A polycrystal, by Hill's mean: bulk modulus 218 GPa, shear modulus 44.2 GPa, Young's modulus 124 GPa, Poisson's ratio 0.40."]}, "run_times": {"this_calculation": ["Our DFT code, revPBE+D3 relaxation in a fixed cell for the elastic constants, 2 runs (6 atoms, 14×14×14 k-mesh, 3 steps): 13 to 16 s each on 16 vCPUs (AMD EPYC)."]}}